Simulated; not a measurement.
{"formula": "AgHf2S4", "space_group": "Fd-3m", "property": "relaxed structure and formation energy", "method": {"name": "r²SCAN", "program": "dft", "known_error": "On compounds other than oxides and halides in our tests, it missed measured formation enthalpies by 0.06 eV per atom and volumes by 1.6% on average. Its competing phases and elements may have used any of our builds. Put on one zero, their energies agreed within 0.13 meV per atom in nine of ten, but about one magnetic run in fifty ended in another state."}, "notes": ["A learned potential took the relaxation's first steps, and DFT finished it. No distortion of lower symmetry was looked for, except any that an order of spins or orbitals brings, so the crystal may be unstable against one.", "The values with spin–orbit coupling rest on a further run, with no atom moved. All the others leave it out.", "The hull is built from a list of measured and predicted phases of these elements, in the same method. Most of those were relaxed by a learned potential and then loosely by DFT, which in a few left the potential's cell as it was.", "In our tests the cohesive energies of 22 transition metals missed by 0.4 eV per atom on average, and a compound carries its elements' errors in proportion.", "The states at the Fermi level are averaged over about 0.1 eV.", "The formation energy is relative to fcc Ag, hcp Hf and orthorhombic S₈.", "Our list of phases has no other structure of this formula, so none was compared."], "values": {"formation_energy_eV_per_atom": -1.448, "energy_above_hull_meV_per_atom": 98, "cohesive_energy_eV_per_atom": 5.36, "band_gap_eV": 0.0, "states_at_fermi_level_per_eV_per_atom": 0.46, "unenhanced_sommerfeld_coefficient_mJ_per_K2_per_mol_of_atoms": 1.08, "density_g_per_cm3": 6.54, "volume_Å3_per_atom": 21.5, "magnetic_order": "none", "formation_energy_with_spin_orbit_eV_per_atom": -1.444, "band_gap_with_spin_orbit_eV": 0.0, "states_at_fermi_level_with_spin_orbit_per_eV_per_atom": 0.46, "dimensions_of_bonding": 3, "is_polar": false, "nearest_neighbours_Å": {"Ag–S": 2.47, "Hf–S": 2.57}, "neighbours": {"Ag": "4 S at 2.47 Å [AgS₄ tetrahedron]", "Hf": "6 S at 2.57 Å [HfS₆ octahedron, angles 86 to 94°]", "S": "1 Ag at 2.47 Å and 3 Hf at 2.57 Å"}, "shortest_distances_of_other_pairs_Å": {"Hf–Hf": 3.76}, "lowest_mixture_of_other_formulas": [{"formula": "HfS2", "space_group": "P-3m1", "share_of_atoms": 0.857, "formation_energy_eV_per_atom": -1.804, "structure_is_from": "the Materials Project"}, {"formula": "Ag", "share_of_atoms": 0.143}], "energy_above_that_mixture_meV_per_atom": 98}, "structure": {"origin_choice": 2, "cell": {"a": 10.639}, "sites": [["Ag", "8a", 0.125, 0.125, 0.125], ["Hf", "16d", 0.5, 0.5, 0.5], ["S", "32e", 0.2592, 0.2592, 0.2592]], "relaxed_in": "r²SCAN", "before_relaxation": {"source": "a guess, made by putting other elements into a structure that a learned potential had relaxed, and scaling its cell", "space_group": "Fd-3m", "origin_choice": 2, "cell": {"a": 10.674}, "sites": [["Ag", "8a", 0.125, 0.125, 0.125], ["Hf", "16d", 0.5, 0.5, 0.5], ["S", "32e", 0.2615, 0.2615, 0.2615]]}}, "notes_on_the_results": {"notes": ["Through its 4 S, Ag shares corners with 12 Hf. Through its 6 S, Hf shares edges with 6 Hf, and corners with 6 Ag.", "No lower state came from starting with parallel or opposed spins."]}, "run_times": {"relaxation_and_ground_state": ["The learned potential PET-MAD, first guess at the structure, which DFT may not use (14 atoms): 12 s on 4 vCPUs (AMD EPYC).", "r²SCAN single point, 7 runs (14 atoms): from 11 s (5×5×5 k-mesh, light settings) to 23 s (5×5×5 k-mesh, spin-polarised, light settings) on 4 vCPUs (Intel Xeon), summing to 2.0 min.", "r²SCAN single point, 3 runs (spin-polarised, light settings): from 11 s (14 atoms, 5×5×5 k-mesh) to 56 s (28 atoms, 64 k-points) on 16 vCPUs (Intel Xeon), summing to 1.8 min.", "r²SCAN relaxation (14 atoms, 5×5×5 k-mesh, 5 steps): 28 s on 4 vCPUs (Intel Xeon).", "r²SCAN single point with band energies (14 atoms, 6×6×6 k-mesh, bands at 47 k-points): 9 s on 16 vCPUs (Intel Xeon).", "r²SCAN single point with density of states (14 atoms, 4×4×4 k-mesh, 8×8×8 k-mesh for the density of states): 24 s on 4 vCPUs (Intel Xeon).", "r²SCAN+SOC single point with density of states (14 atoms, 4×4×4 k-mesh, 8×8×8 k-mesh for the density of states): 23 s on 16 vCPUs (Intel Xeon).", "Together these used 49 vCPU-minutes."]}}